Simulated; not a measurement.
{"formula": "W2O3(PO4)2", "space_group": "Pnma", "property": "doping limits", "method": {"name": "r²SCAN supercells of the charged native defects, at one k-point, corrected for their size, and set against HSE06's band edges", "program": "VASP 6.6.1, with our DFT code for the band edges and the permittivity, and pydefect 0.10.1 for the correction", "known_error": "Where two crystals' limits differed by 0.75 eV or more, the one with the lower value had reached the higher measured carrier density in 26 of 26 p-type pairs, mostly against three oxides, and 36 of 47 n-type ones, and in wide gaps the limits can be too hopeful by 0.7 eV or more."}, "notes": ["The limits are from vacancies of W, P and O; the vacancy of a whole PO₄ ion; interstitial W, P and O; the antisites O on P, O on W, P on O, W on O, W on P and P on W. Of the sites of O, only three were calculated. Net charges are in brackets, with any spin. With its electrons paired, each is taken at its usual charges, or, if it has none, at growing charges of both signs, up to one that is too great for it, and beyond 4 only as far as its ions' full charges lead. Unpaired electrons are tried where one of those states has a level for them. A listed state needn't be the defect's stable one anywhere in the gap, and at a high charge may include carriers that the host traps beside it. No molecular ion was calculated as an interstitial. The supercell has 120 atoms, and its images lie 10.2 Å apart. There, at one mean-value k-point, away from Γ, VASP relaxed 153 defect structures with PBEsol, and then, with r²SCAN, each defect's best at each charge that it held. A relaxation stops, often at its first step in the second functional, once it is predicted to gain under 4 meV more in the first or 8 meV in the second, and that gain is counted. One that runs out of steps may have up to 50 meV left. The size correction (after Kumagai and Oba) uses a static permittivity of 11.0 to 12.2 by axis.", "A limit is the Fermi level at which the first of these native defects costs nothing, and says nothing of whether a dopant dissolves or is shallow.", "The remaining notes are on the crystal's structure and ground state.", "The gap in r²SCAN is typically 20 to 30% too narrow, by our tests."], "structure": {"cell": {"a": 15.841, "b": 6.256, "c": 8.019}, "sites": [["W", "4c", 0.0606, 0.25, 0.2356], ["W", "4c", 0.1975, 0.25, 0.597], ["P", "4c", 0.2449, 0.25, 0.003], ["P", "4c", 0.4153, 0.25, 0.5915], ["O", "4c", 0.1043, 0.25, 0.6985], ["O", "4c", 0.1525, 0.25, 0.0399], ["O", "4c", 0.157, 0.25, 0.376], ["O", "4c", 0.2617, 0.25, 0.8148], ["O", "4c", 0.3278, 0.25, 0.5176], ["O", "4c", 0.4813, 0.25, 0.453], ["O", "4c", 0.4881, 0.25, 0.1097], ["O", "8d", 0.0683, 0.5556, 0.206], ["O", "8d", 0.2095, 0.556, 0.5818]], "relaxed_in": "r²SCAN", "starting_structure": "a calculated one from the Materials Project"}, "values": {"host_band_gap_eV": 3.96, "p_type_limit_above_valence_band_eV": 1.96, "n_type_limit_below_conduction_band_eV": null, "growth_for_these_limits": "the best for each doping"}, "ground_state": {"method": "r²SCAN", "program": "our DFT code", "energy_above_hull_meV_per_atom": 0, "magnetic_order": "none"}, "notes_on_the_results": {"notes": ["Aligned by the mean electrostatic potential, HSE06's valence-band top lies 0.78 eV below r²SCAN's, and its conduction-band bottom 0.39 eV above r²SCAN's, whose gap is 2.79 eV with the supercell's settings. These values leave out spin–orbit coupling, which hardly changes the ground state's gap. HSE06 can make a gap this wide too narrow, and both limits too hopeful. In our tests the limits were up to 0.7 eV too hopeful in main-group oxides and nitrides, and the gaps fell shortest in salts, while those of titanates and a tantalate were about right. The chemical potentials are bounded by the crystal's competing phases, calculated in our DFT code with r²SCAN at 0 K, and by O₂ at 1000 K and 1 bar, with free energies from CODATA and the NIST-JANAF tables. Any lower form of its own formula is ignored.", "p-type limit: 1.96 eV, counted from the valence-band top into the gap. With the Fermi level there, the O vacancy (2+) costs nothing. This is in the growth that favours p-type doping most, with chemical potentials, counted from the elements at 0 K, of −6.50 eV for W, −4.80 eV for P and −1.10 eV for O, in equilibrium with O₂ gas at 1000 K and 1 bar and solid WO(P₂O₇) from the Materials Project.", "In that growth, with the Fermi level at the valence-band top, the formation energies, in the order in which the donors would pin it, are −3.92 eV for the O vacancy (2+), −7.19 eV for interstitial P (5+), −7.03 eV for P on O (5+), −8.06 eV for P on O (6+, spin 1/2), −7.76 eV for interstitial W (6+), −5.06 eV for interstitial P (4+, spin 1/2), −5.97 eV for interstitial W (5+, spin 1/2), −7.61 eV for P on O (7+), −2.56 eV for the PO₄ vacancy (3+), −5.88 eV for W on O (8+), −4.97 eV for W on O (7+, spin 1/2), −3.00 eV for W on O (6+), −1.50 eV for W on O (5+, spin 1/2), 0.26 eV for P on O (3+), 0.13 eV for W on P (+), 1.08 eV for W on O (4+), 0.76 eV for the PO₄ vacancy (2+, spin 1/2), 2.22 eV for P on O (2+, spin 1/2), 3.38 eV for W on O (3+, spin 1/2), 6.67 eV for O on P (3+), 6.06 eV for W on O (2+, spin 1), 6.68 eV for O on P (2+, spin 1/2), 7.05 eV for O on W (2+), 4.99 eV for P on O (+), 7.52 eV for O on W (+, spin 1/2), 8.64 eV for O on P (+) and 9.77 eV for W on O (+, spin 1/2). Where a defect costs more at a greater charge, by these energies it never takes that charge with the Fermi level in the gap. For a lower form of P on O (7+) and a lower form of W on O (8+) there is only a rough estimate from PBEsol, by which each would pin the Fermi level later. Around the O vacancy (2+), one P atom nearby moves 1.6 Å away from the site, and then has 4 O at 1.51 to 1.59 Å.", "n-type limit: not settled, since a calculation gave no energy for the W vacancy (6−), which might pin first. The structures that did settle put it at −1.11 eV or more, counted from the conduction-band bottom into the gap. Only with the Fermi level at that value would interstitial O (2−) cost nothing. This is with chemical potentials, counted from the elements at 0 K, of −2.58 eV for W, −1.74 eV for P and −2.37 eV for O, in equilibrium with solid W₃O₆(P₂O₇) from the Materials Project and solid WPO₅ from the Materials Project.", "In that growth, with the Fermi level at the conduction-band bottom, the formation energies, in the order in which the acceptors would pin it, are 2.22 eV for interstitial O (2−), 6.05 eV for the P vacancy (5−), 6.77 eV for the P vacancy (4−, spin 1/2), 6.85 eV for the P vacancy (3−), 9.22 eV for O on W (4−, spin 1), 2.37 eV for P on W (−), 9.67 eV for O on P (3−), 9.69 eV for O on W (3−, spin 1/2), 3.72 eV for interstitial O (−, spin 1/2), 3.74 eV for P on O (−), 7.67 eV for the P vacancy (2−, spin 1/2), 10.09 eV for O on P (2−, spin 1/2), 11.00 eV for O on W (2−), 12.20 eV for O on P (−) and 12.91 eV for O on W (−, spin 1/2). For O on P (5−) there is only a rough estimate from PBEsol, by which it would pin the Fermi level later. Interstitial O (2−) has 1 P at 1.59 Å and 1 W at 1.98 Å, and one O atom has moved 0.9 Å away from it.", "O on W (4+), O on W (3+), P on O (8+) and W on O (9+) are left out, since each doesn't hold that charge here, and takes electrons from the valence band or from distant atoms. O on P (7−), O on P (6−), O on W (6−), O on W (5−), P on O (3−), P on O (2−), W on O (2−) and W on O (−) are left out, since each doesn't hold that charge here, and gives electrons to the conduction band or to distant atoms. Whether a defect holds a charge was tested only in PBEsol or r²SCAN, so a state that is left out might be held with the Fermi level between r²SCAN's band edge and HSE06's. One of the runs for each of O on P (+), O on P (−), O on P (3−), O on P (5−), O on P (7−), O on W (4−, spin 1) and O on W (6−) gave no usable energy, so a cheaper form may have been missed. A hole or an electron in a wide orbital that is made of a band's own states is taken to move with that band's edge from r²SCAN to HSE06. The formation energies above include that change, which is 0.39 eV for the PO₄ vacancy (2+, spin 1/2) and 0.39 eV for W on O (+, spin 1/2)."]}, "run_times": {"this_property": ["Our DFT code, r²SCAN single point (60 atoms, 12 k-points): 30 s on 4 vCPUs (AMD EPYC).", "Our DFT code, HSE06 single point with band energies (60 atoms, 8 k-points, bands at 2 k-points): 3.2 min on 32 vCPUs (AMD EPYC).", "Our DFT code, r²SCAN single point with band energies (60 atoms, 30 k-points, bands at 4 k-points): 20 s on 16 vCPUs (AMD EPYC).", "Our DFT code, r²SCAN DFPT Γ-point phonons, permittivity and Born charges with their ground state (60 atoms, 12 k-points, further k-points of its own for the field's response): 6.3 min on 16 vCPUs (AMD EPYC).", "pydefect, finite-size charge corrections, 186 runs: 2 to 4 s each on 4 vCPUs, summing to 8.7 min.", "Its runs, timed or not, include those on the perfect crystal, and any on an element, but not those behind its hull of competing phases."]}}